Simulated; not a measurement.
{"formula": "Bi2Se2S", "space_group": "R3m", "property": "self-trapping of a carrier as a small polaron", "of": {"carrier": "hole"}, "method": {"name": "r²SCAN+rVV10 supercell at one k-point, searched from several distortions in PBEsol, with the carrier's self-interaction avoided by taking its energy from an orbital of the distorted, neutral cell and its forces from a run with a twentieth of it", "program": "VASP 6.6.1, with our DFT code for the permittivities", "known_error": "In 34 cases in oxides and halides, of which only three were free holes, it agreed with measurement on whether a carrier traps itself."}, "notes": ["Only a few of the crystal's bonds and sites were distorted, so a trap elsewhere isn't ruled out.", "The values leave out spin–orbit coupling.", "The remaining notes are on the crystal's structure and ground state.", "The ground state's two gaps alone don't show whether spin–orbit coupling has inverted the bands.", "Without spin–orbit coupling, the gap in r²SCAN+rVV10 of a compound of Pb, Bi or Po can be far wider than the real one, as it is in PbTe and Bi₂Te₃.", "With spin–orbit coupling a gap in r²SCAN+rVV10 is usually too narrow, unless the bands are inverted, so it needn't be nearer the real one than the gap without."], "values": {"trapping_energy_eV": 0.0}, "structure": {"cell": {"a": 4.104, "c": 28.899}, "sites": [["Bi", "3a", 0, 0, 0], ["Bi", "3a", 0, 0, 0.1981], ["Se", "3a", 0, 0, 0.3876], ["Se", "3a", 0, 0, 0.5985], ["S", "3a", 0, 0, 0.8168]], "relaxed_in": "r²SCAN+rVV10", "starting_structure": "a calculated one from the Open Quantum Materials Database"}, "ground_state": {"method": "r²SCAN+rVV10", "program": "our DFT code", "energy_above_hull_meV_per_atom": 23, "magnetic_order": "none"}, "notes_on_the_results": {"notes": ["The supercell has 50 atoms, and its images lie 10.9 Å apart. In that cell, at one mean-value k-point, away from Γ, VASP relaxed six starting distortions with PBEsol, in which none bound the hole, and then the likeliest of them with r²SCAN+rVV10. In r²SCAN+rVV10, at that k-point, the undistorted cell's highest filled orbital is 49% on Se, 27% on S and 23% on Bi, counting only what lies within spheres about the atoms.", "No self-trapped hole was found. From the likeliest starting structure it spread too far to count as localised in both functionals, even when the forces that it exerts on the atoms were artificially increased. So the trapping energy is given as 0. A large polaron, wider than the cell, isn't ruled out.", "A starting distortion around a single atom was calculated for Se, S and Bi. A lower state may have been missed, since the starting structures covered one of the two sites of Bi.", "The remaining notes are on the crystal's structure and ground state.", "The crystal lies 23 meV per atom above another structure of this formula, one built by analogy with a form of Bi₂Te₂S, in space group R-3m."]}, "run_times": {"this_property": ["Our DFT code, r²SCAN single point, 2 runs (5 atoms): 7 s (100 k-points) and 9 s (338 k-points) on 4 vCPUs (AMD EPYC).", "Our DFT code, r²SCAN single point with band energies, 2 runs (5 atoms, 200 k-points): 10 s (bands at 7 k-points) and 19 s (bands at 104 k-points) on 4 vCPUs (AMD EPYC).", "Our DFT code, r²SCAN DFPT Γ-point phonons, permittivity and Born charges with their ground state (5 atoms, 200 k-points, 675-point k-mesh for the density and further k-points of its own for the field's response): 69 s on 16 vCPUs (AMD EPYC)."]}}